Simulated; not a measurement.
{"material": "amorphous La₀.₇B₀.₃O₁.₅ on GaAs", "family": "amorphous insulators on silicon, germanium and other cubic channels", "design": {"channel": "GaAs", "host": "La", "guest": "B", "share": 0.3, "nitrogen": 0}, "what": "one periodic stack of amorphous La₀.₇B₀.₃O₁.₅ and GaAs(001), with two interfaces", "formula": "Ga48La35As40B15O87", "method": "A stack is periodic, with two abrupt interfaces on GaAs(001), and has no native oxide, interlayer, hydrogen or fixed charge. Both of the channel's faces end in Ga. The insulator has just enough extra anions to take the electrons of the faces' cut bonds. The insulator was melted and quenched between the faces by the learned potential PET-MAD, with every mass set to 25 u, under restraints that keep the channel whole, its back bonds free of anions, the anions apart and the film unpolarised. Then r²SCAN relaxed it for up to about eight steps at one k-point, with the channel's inner planes held, and lined up the two sides by the potentials at their atoms. The insulator's edges are medians over 6 cells of the glass alone, which PET-MAD quenched and r²SCAN relaxed. They are from PBE0 with 1/ε∞ of exact exchange, in one snapshot of PET-MAD's zero-point and 300 K vibrations. The channel's edges are HSE06's at r²SCAN's lattice, with the valence edge raised as spin–orbit coupling raises r²SCAN's. The code is our DFT code, but for the channel's lattice and spin–orbit shift and the glass's ε∞, which are VASP's.", "check_against_measurements": {"summary": "This method failed its check, against internal photoemission from one group on 12 channels and photoemission from seven groups on silicon. Between channels, a change in the insulator's conduction edge over the channel's valence edge was 0.68 eV off (root mean square), where 0.5 was allowed and predicting no change gives 0.70. A change of insulator was 0.69 eV off for electrons, against 0.64, and 0.87 for holes, against 0.92. Without silica, both were about twice as far off as predicting no change. Against internal photoemission, the conduction edges of insulators other than silica lay 0.5 eV too low on silicon, on average, and 0.5 eV too high on germanium. Barriers for holes were 0.7 eV too high on average, and Al₂O₃'s and HfO₂'s on silicon 0.9 to 2.3 eV too high. Nine of the alloy channels weren't compared, SiGe among them. The channel's gap, which the barrier for electrons subtracts, is unchecked, as are the density, the permittivity and the bonds.", "properties": {}}, "caveats": ["The potential feels no long-range field, and it sets where the ions near the interface end up, and so the interface's dipole. Melting eight pairs again in r²SCAN moved their mean barriers by up to 0.7 eV, and the standard errors leave that out.", "A stack has a gap if r²SCAN gives it over 0.3 eV at its one k-point. The others are averaged in, and the mean is unsound if they are the majority.", "By our own rule, a cell is partly crystallised if its cations' strongest Bragg peak is over half a perfect crystal's. Glassy ones have 0.15 to 0.4 of it, and some lie between.", "The hybrid's gaps of these glasses can miss those of real films by about 2 eV either way. Silica's is 9.9 eV against a measured 8.9 (Afanas'ev and Stesmans, 2000)."], "against_photoemission": "This very pair wasn't compared. In the check's AlLaO₃ on GaAs, the insulator's conduction edge over the channel's valence edge is 0.48 eV above one group's measured value, and the barrier for holes is 0.13 eV below what follows from that group's gap of the insulator. This design may miss by another amount.", "this_stack": {"electron_barrier_ev": 2.345, "hole_barrier_ev": 2.424, "r2scan_gap_at_one_k_point_ev": 1.912}, "mean_of_all_stacks": {"electron_barrier_ev": 2.252, "hole_barrier_ev": 2.517, "percent_with_a_gap": 100.0}, "partly_crystallised": false, "strongest_bragg_peak_of_the_cations": 0.175, "mean_atom_of_the_channel_faces": {"bonds_to_insulator_anions": 2.0, "bonds_to_insulator_cations": 0.0, "bonds_along_the_face": 0.0, "share_with_under_four_bonds": 0.0}, "largest_force_left_ev_angstrom": 0.199, "quench_ps": 13.8, "structure_from_learned_potential": {"lattice_angstrom": [[11.336, 0.0, 0.0], [0.0, 11.336, 0.0], [0.0, 0.0, 32.241]], "sites_fractional": [["Ga", 0.0133, 0.0102, 0.4369], ["Ga", 0.2738, 0.2753, 0.4431], ["Ga", 0.0198, 0.5106, 0.4344], ["Ga", 0.2435, 0.7147, 0.4458], ["Ga", 0.5405, 0.0191, 0.443], ["Ga", 0.7442, 0.2384, 0.438], ["Ga", 0.533, 0.5272, 0.4401], ["Ga", 0.7255, 0.7292, 0.4399], ["As", 0.1337, 0.3707, 0.3951], ["As", 0.39, 0.1318, 0.4001], ["As", 0.1401, 0.8707, 0.4008], ["As", 0.3802, 0.6213, 0.397], ["As", 0.6339, 0.3812, 0.396], ["As", 0.8827, 0.129, 0.3943], ["As", 0.6316, 0.8775, 0.3959], ["As", 0.8729, 0.6246, 0.3964], ["Ga", 0.0029, 0.2515, 0.3505], ["Ga", 0.2575, 0.0034, 0.3545], ["Ga", 0.0043, 0.7547, 0.3536], ["Ga", 0.2546, 0.5014, 0.3513], ["Ga", 0.5043, 0.2543, 0.3521], ["Ga", 0.7548, 0.0026, 0.3514], ["Ga", 0.5004, 0.7531, 0.3525], ["Ga", 0.7542, 0.5012, 0.3504], ["As", 0.125, 0.125, 0.3077], ["As", 0.375, 0.375, 0.3077], ["As", 0.125, 0.625, 0.3077], ["As", 0.375, 0.875, 0.3077], ["As", 0.625, 0.125, 0.3077], ["As", 0.875, 0.375, 0.3077], ["As", 0.625, 0.625, 0.3077], ["As", 0.875, 0.875, 0.3077], ["Ga", 0.0, 0.0, 0.2637], ["Ga", 0.25, 0.25, 0.2637], ["Ga", 0.0, 0.5, 0.2637], ["Ga", 0.25, 0.75, 0.2637], ["Ga", 0.5, 0.0, 0.2637], ["Ga", 0.75, 0.25, 0.2637], ["Ga", 0.5, 0.5, 0.2637], ["Ga", 0.75, 0.75, 0.2637], ["As", 0.125, 0.375, 0.2198], ["As", 0.375, 0.125, 0.2198], ["As", 0.125, 0.875, 0.2198], ["As", 0.375, 0.625, 0.2198], ["As", 0.625, 0.375, 0.2198], ["As", 0.875, 0.125, 0.2198], ["As", 0.625, 0.875, 0.2198], ["As", 0.875, 0.625, 0.2198], ["Ga", 0.0, 0.25, 0.1758], ["Ga", 0.25, 0.0, 0.1758], ["Ga", 0.0, 0.75, 0.1758], ["Ga", 0.25, 0.5, 0.1758], ["Ga", 0.5, 0.25, 0.1758], ["Ga", 0.75, 0.0, 0.1758], ["Ga", 0.5, 0.75, 0.1758], ["Ga", 0.75, 0.5, 0.1758], ["As", 0.125, 0.125, 0.1319], ["As", 0.375, 0.375, 0.1319], ["As", 0.125, 0.625, 0.1319], ["As", 0.375, 0.875, 0.1319], ["As", 0.625, 0.125, 0.1319], ["As", 0.875, 0.375, 0.1319], ["As", 0.625, 0.625, 0.1319], ["As", 0.875, 0.875, 0.1319], ["Ga", 0.0005, 0.9988, 0.0866], ["Ga", 0.2507, 0.2455, 0.0893], ["Ga", 0.0053, 0.4988, 0.0863], ["Ga", 0.2503, 0.749, 0.085], ["Ga", 0.5003, 0.9999, 0.0896], ["Ga", 0.7524, 0.2481, 0.09], ["Ga", 0.4977, 0.505, 0.0889], ["Ga", 0.7507, 0.7519, 0.0866], ["As", 0.1352, 0.3642, 0.0422], ["As", 0.3779, 0.1241, 0.0464], ["As", 0.136, 0.8904, 0.0403], ["As", 0.3794, 0.6192, 0.0401], ["As", 0.6266, 0.3766, 0.0491], ["As", 0.8664, 0.1237, 0.0435], ["As", 0.62, 0.8815, 0.0423], ["As", 0.8844, 0.6343, 0.0415], ["Ga", 0.9907, 0.2514, 0.0016], ["Ga", 0.2907, 0.9948, 0.994], ["Ga", 0.9948, 0.7885, 0.998], ["Ga", 0.288, 0.4562, 0.9979], ["Ga", 0.4948, 0.2601, 0.0062], ["Ga", 0.703, 0.0422, 0.0004], ["Ga", 0.4882, 0.7688, 0.998], ["Ga", 0.7711, 0.4769, 0.0085], ["O", 0.9958, 0.1954, 0.7968], ["O", 0.2005, 0.7251, 0.8015], ["O", 0.0456, 0.5962, 0.6445], ["La", 0.8734, 0.163, 0.7331], ["La", 0.1872, 0.5417, 0.5248], ["O", 0.5963, 0.6761, 0.8622], ["O", 0.581, 0.3377, 0.618], ["O", 0.1857, 0.6466, 0.5914], ["O", 0.2982, 0.0815, 0.9473], ["O", 0.8194, 0.2391, 0.8692], ["La", 0.2363, 0.4201, 0.8879], ["La", 0.6544, 0.3834, 0.552], ["O", 0.1062, 0.7598, 0.718], ["O", 0.6789, 0.809, 0.5638], ["La", 0.0842, 0.9411, 0.5702], ["La", 0.8777, 0.4312, 0.6482], ["La", 0.1491, 0.9108, 0.7642], ["O", 0.8073, 0.7625, 0.4887], ["La", 0.9477, 0.39, 0.834], ["O", 0.6558, 0.1232, 0.4625], ["O", 0.9943, 0.1837, 0.9477], ["O", 0.3068, 0.7006, 0.499], ["O", 0.1522, 0.4022, 0.8158], ["O", 0.0937, 0.1128, 0.4713], ["La", 0.4838, 0.7473, 0.5334], ["La", 0.2511, 0.719, 0.9295], ["B", 0.8607, 0.414, 0.4911], ["O", 0.2891, 0.5471, 0.7227], ["O", 0.4235, 0.394, 0.6973], ["O", 0.5487, 0.0103, 0.7275], ["La", 0.3965, 0.6785, 0.8255], ["La", 0.8387, 0.652, 0.5539], ["La", 0.7388, 0.0138, 0.5248], ["O", 0.9069, 0.9313, 0.4696], ["La", 0.1233, 0.0904, 0.6688], ["La", 0.9656, 0.5358, 0.9391], ["O", 0.7497, 0.404, 0.7971], ["La", 0.6367, 0.2497, 0.8257], ["O", 0.7389, 0.0201, 0.6924], ["O", 0.843, 0.3036, 0.5874], ["O", 0.8668, 0.8892, 0.9045], ["B", 0.0806, 0.5932, 0.6041], ["O", 0.4071, 0.3625, 0.9722], ["O", 0.753, 0.975, 0.5996], ["La", 0.9917, 0.2506, 0.5449], ["O", 0.3595, 0.8526, 0.9772], ["O", 0.9658, 0.8855, 0.8028], ["La", 0.121, 0.5829, 0.7627], ["O", 0.2727, 0.9169, 0.6312], ["O", 0.5974, 0.16, 0.9755], ["O", 0.2452, 0.1015, 0.7383], ["O", 0.5905, 0.3192, 0.8966], ["O", 0.2211, 0.0004, 0.5184], ["O", 0.0007, 0.9992, 0.7204], ["O", 0.9935, 0.235, 0.678], ["B", 0.8523, 0.8477, 0.7941], ["O", 0.5513, 0.5749, 0.779], ["O", 0.2806, 0.1782, 0.4899], ["O", 0.16, 0.8584, 0.8814], ["B", 0.6177, 0.0321, 0.6933], ["La", 0.6015, 0.6373, 0.6391], ["O", 0.0151, 0.5404, 0.5727], ["La", 0.3988, 0.4044, 0.6091], ["O", 0.8557, 0.563, 0.8772], ["La", 0.4279, 0.0966, 0.5403], ["O", 0.8819, 0.8937, 0.9808], ["O", 0.7532, 0.0165, 0.945], ["O", 0.0747, 0.1765, 0.8779], ["B", 0.9081, 0.8315, 0.4928], ["O", 0.4139, 0.9198, 0.5749], ["B", 0.1964, 0.09, 0.4926], ["O", 0.7476, 0.5322, 0.5975], ["O", 0.7784, 0.8323, 0.8291], ["O", 0.6264, 0.1545, 0.5556], ["O", 0.3722, 0.5736, 0.8876], ["O", 0.5989, 0.6578, 0.4654], ["O", 0.1269, 0.1501, 0.5921], ["O", 0.5172, 0.9572, 0.4959], ["B", 0.3767, 0.878, 0.6129], ["O", 0.5331, 0.2518, 0.7634], ["O", 0.4331, 0.7813, 0.6289], ["La", 0.6307, 0.4249, 0.7261], ["La", 0.9025, 0.844, 0.6862], ["La", 0.5618, 0.5327, 0.9166], ["B", 0.3641, 0.4996, 0.6944], ["La", 0.7543, 0.2679, 0.9354], ["O", 0.1916, 0.3454, 0.5767], ["O", 0.8035, 0.8226, 0.7572], ["O", 0.7931, 0.5006, 0.5063], ["O", 0.2055, 0.5175, 0.9547], ["O", 0.5021, 0.7744, 0.77], ["O", 0.025, 0.9196, 0.6375], ["La", 0.7168, 0.1686, 0.6272], ["La", 0.4387, 0.1418, 0.9063], ["O", 0.9818, 0.4277, 0.485], ["O", 0.7587, 0.0931, 0.7963], ["O", 0.7272, 0.4871, 0.9536], ["O", 0.5001, 0.5687, 0.5717], ["O", 0.9816, 0.8038, 0.5248], ["La", 0.6406, 0.8524, 0.895], ["La", 0.2042, 0.1969, 0.8092], ["O", 0.3744, 0.5584, 0.6565], ["O", 0.3424, 0.2525, 0.8598], ["O", 0.8892, 0.3731, 0.9868], ["O", 0.8142, 0.3002, 0.4877], ["B", 0.0366, 0.2356, 0.9119], ["B", 0.4233, 0.3838, 0.5018], ["La", 0.6174, 0.9455, 0.7884], ["O", 0.5247, 0.4333, 0.4873], ["O", 0.0478, 0.7217, 0.9502], ["B", 0.533, 0.6689, 0.7507], ["O", 0.5452, 0.6483, 0.7102], ["O", 0.0306, 0.3585, 0.908], ["O", 0.5796, 0.0239, 0.8609], ["B", 0.2016, 0.2443, 0.6004], ["O", 0.9493, 0.5931, 0.8001], ["O", 0.9309, 0.0671, 0.5462], ["B", 0.2564, 0.9004, 0.8596], ["La", 0.7429, 0.6096, 0.8139], ["La", 0.4204, 0.1804, 0.7105], ["O", 0.2451, 0.9866, 0.8297], ["La", 0.2387, 0.7185, 0.6611], ["B", 0.7276, 0.8593, 0.6], ["O", 0.5586, 0.7245, 0.9487], ["O", 0.1129, 0.5882, 0.8835], ["O", 0.1192, 0.6133, 0.4614], ["O", 0.7509, 0.5403, 0.6849], ["O", 0.3191, 0.403, 0.4795], ["B", 0.8455, 0.9319, 0.9433], ["La", 0.9104, 0.066, 0.8477], ["O", 0.4317, 0.3227, 0.538], ["O", 0.2819, 0.2315, 0.6324], ["La", 0.0017, 0.7338, 0.8599], ["O", 0.7602, 0.783, 0.6311], ["O", 0.3645, 0.8449, 0.8686], ["O", 0.5555, 0.0878, 0.6618], ["O", 0.7545, 0.291, 0.6914]]}, "structure_after_r2scan": {"lattice_angstrom": [[11.336, 0.0, 0.0], [0.0, 11.336, 0.0], [0.0, 0.0, 32.241]], "sites_fractional": [["Ga", 0.0045, 0.0116, 0.4389], ["Ga", 0.2654, 0.2632, 0.4377], ["Ga", 0.0052, 0.5085, 0.4306], ["Ga", 0.2329, 0.7119, 0.4447], ["Ga", 0.5277, 0.0179, 0.4413], ["Ga", 0.7358, 0.2339, 0.4377], ["Ga", 0.524, 0.5224, 0.4383], ["Ga", 0.7163, 0.7268, 0.4414], ["As", 0.1247, 0.3676, 0.3934], ["As", 0.3896, 0.132, 0.3958], ["As", 0.1366, 0.8755, 0.4017], ["As", 0.3729, 0.62, 0.3961], ["As", 0.6321, 0.3803, 0.3953], ["As", 0.8763, 0.1262, 0.3943], ["As", 0.6253, 0.8745, 0.396], ["As", 0.8638, 0.6288, 0.3954], ["Ga", 0.9979, 0.2472, 0.3501], ["Ga", 0.2554, 0.0023, 0.354], ["Ga", 0.0031, 0.756, 0.3543], ["Ga", 0.2504, 0.4979, 0.3511], ["Ga", 0.5061, 0.2559, 0.3507], ["Ga", 0.7506, 0.9983, 0.3518], ["Ga", 0.4974, 0.7498, 0.3526], ["Ga", 0.7522, 0.5004, 0.3499], ["As", 0.125, 0.125, 0.3077], ["As", 0.375, 0.375, 0.3077], ["As", 0.125, 0.625, 0.3077], ["As", 0.375, 0.875, 0.3077], ["As", 0.625, 0.125, 0.3077], ["As", 0.875, 0.375, 0.3077], ["As", 0.625, 0.625, 0.3077], ["As", 0.875, 0.875, 0.3077], ["Ga", 0.0, 0.0, 0.2637], ["Ga", 0.25, 0.25, 0.2637], ["Ga", 0.0, 0.5, 0.2637], ["Ga", 0.25, 0.75, 0.2637], ["Ga", 0.5, 0.0, 0.2637], ["Ga", 0.75, 0.25, 0.2637], ["Ga", 0.5, 0.5, 0.2637], ["Ga", 0.75, 0.75, 0.2637], ["As", 0.125, 0.375, 0.2198], ["As", 0.375, 0.125, 0.2198], ["As", 0.125, 0.875, 0.2198], ["As", 0.375, 0.625, 0.2198], ["As", 0.625, 0.375, 0.2198], ["As", 0.875, 0.125, 0.2198], ["As", 0.625, 0.875, 0.2198], ["As", 0.875, 0.625, 0.2198], ["Ga", 0.0, 0.25, 0.1758], ["Ga", 0.25, 0.0, 0.1758], ["Ga", 0.0, 0.75, 0.1758], ["Ga", 0.25, 0.5, 0.1758], ["Ga", 0.5, 0.25, 0.1758], ["Ga", 0.75, 0.0, 0.1758], ["Ga", 0.5, 0.75, 0.1758], ["Ga", 0.75, 0.5, 0.1758], ["As", 0.125, 0.125, 0.1319], ["As", 0.375, 0.375, 0.1319], ["As", 0.125, 0.625, 0.1319], ["As", 0.375, 0.875, 0.1319], ["As", 0.625, 0.125, 0.1319], ["As", 0.875, 0.375, 0.1319], ["As", 0.625, 0.625, 0.1319], ["As", 0.875, 0.875, 0.1319], ["Ga", 0.9974, 0.0004, 0.0867], ["Ga", 0.2471, 0.2482, 0.089], ["Ga", 0.0028, 0.5001, 0.0861], ["Ga", 0.2475, 0.75, 0.0846], ["Ga", 0.498, 0.0012, 0.0895], ["Ga", 0.7513, 0.2488, 0.0901], ["Ga", 0.4941, 0.508, 0.0891], ["Ga", 0.7472, 0.754, 0.0863], ["As", 0.1283, 0.3653, 0.0418], ["As", 0.3706, 0.1217, 0.0472], ["As", 0.1263, 0.8873, 0.0403], ["As", 0.3746, 0.6195, 0.0397], ["As", 0.6189, 0.3746, 0.0509], ["As", 0.8607, 0.1223, 0.0432], ["As", 0.6129, 0.881, 0.0418], ["As", 0.8771, 0.6325, 0.0422], ["Ga", 0.9811, 0.2531, 0.0013], ["Ga", 0.2779, 0.9915, 0.9951], ["Ga", 0.9797, 0.7872, 0.9982], ["Ga", 0.2785, 0.4584, 0.997], ["Ga", 0.4853, 0.2613, 0.0078], ["Ga", 0.6937, 0.0432, 0.0009], ["Ga", 0.4778, 0.7716, 0.9964], ["Ga", 0.7599, 0.476, 0.0099], ["O", 0.976, 0.1955, 0.798], ["O", 0.1884, 0.7244, 0.7963], ["O", 0.0266, 0.5757, 0.6385], ["La", 0.8423, 0.1706, 0.7382], ["La", 0.1657, 0.5207, 0.5177], ["O", 0.5786, 0.6743, 0.862], ["O", 0.5429, 0.3273, 0.6157], ["O", 0.1894, 0.575, 0.591], ["O", 0.2817, 0.0839, 0.9502], ["O", 0.8026, 0.234, 0.8702], ["La", 0.2164, 0.425, 0.8854], ["La", 0.6306, 0.3782, 0.5516], ["O", 0.0776, 0.7542, 0.7141], ["O", 0.656, 0.7938, 0.5644], ["La", 0.0507, 0.9423, 0.5743], ["La", 0.8546, 0.4154, 0.6494], ["La", 0.1235, 0.9071, 0.7611], ["O", 0.7925, 0.7608, 0.4911], ["La", 0.924, 0.3899, 0.8337], ["O", 0.648, 0.1164, 0.4604], ["O", 0.9836, 0.1854, 0.9478], ["O", 0.2889, 0.6865, 0.4981], ["O", 0.1287, 0.4042, 0.8156], ["O", 0.0705, 0.1235, 0.4744], ["La", 0.4686, 0.728, 0.5316], ["La", 0.2296, 0.7233, 0.9271], ["B", 0.8438, 0.4176, 0.49], ["O", 0.2538, 0.5357, 0.7188], ["O", 0.3949, 0.3764, 0.7083], ["O", 0.4845, 0.9658, 0.7185], ["La", 0.3783, 0.6812, 0.8248], ["La", 0.825, 0.645, 0.5571], ["La", 0.7129, 0.9981, 0.5237], ["O", 0.9041, 0.9173, 0.4682], ["La", 0.0851, 0.1088, 0.6729], ["La", 0.9463, 0.5354, 0.9391], ["O", 0.7282, 0.3871, 0.7934], ["La", 0.6161, 0.2347, 0.8281], ["O", 0.6864, 0.9947, 0.6975], ["O", 0.8123, 0.2914, 0.5894], ["O", 0.8488, 0.8869, 0.9052], ["B", 0.0704, 0.5535, 0.5998], ["O", 0.3978, 0.3616, 0.9733], ["O", 0.7249, 0.9626, 0.6001], ["La", 0.9585, 0.2422, 0.5435], ["O", 0.3441, 0.8496, 0.9773], ["O", 0.9458, 0.8815, 0.8036], ["La", 0.0936, 0.5834, 0.7619], ["O", 0.2278, 0.8689, 0.6186], ["O", 0.5874, 0.1618, 0.9773], ["O", 0.2182, 0.0981, 0.7368], ["O", 0.5755, 0.3258, 0.8978], ["O", 0.1867, 0.0389, 0.5304], ["O", 0.9644, 0.0086, 0.7226], ["O", 0.9724, 0.2614, 0.6886], ["B", 0.8322, 0.8449, 0.7947], ["O", 0.5224, 0.5535, 0.7796], ["O", 0.2767, 0.151, 0.4797], ["O", 0.1281, 0.8619, 0.8797], ["B", 0.5665, 0.0006, 0.6891], ["La", 0.5782, 0.62, 0.639], ["O", 0.9996, 0.5178, 0.5671], ["La", 0.3613, 0.3986, 0.6025], ["O", 0.8314, 0.5571, 0.8776], ["La", 0.4057, 0.0856, 0.5397], ["O", 0.8658, 0.8921, 0.9817], ["O", 0.742, 0.0198, 0.9455], ["O", 0.0648, 0.1797, 0.8782], ["B", 0.8985, 0.8236, 0.4942], ["O", 0.3874, 0.8984, 0.5699], ["B", 0.175, 0.1011, 0.4951], ["O", 0.725, 0.5242, 0.5973], ["O", 0.7583, 0.825, 0.829], ["O", 0.6021, 0.142, 0.5541], ["O", 0.3547, 0.5774, 0.8862], ["O", 0.5875, 0.6527, 0.4644], ["O", 0.0742, 0.1527, 0.5985], ["O", 0.4985, 0.9538, 0.4931], ["B", 0.3416, 0.8458, 0.6048], ["O", 0.5274, 0.1926, 0.7629], ["O", 0.4037, 0.7555, 0.6232], ["La", 0.6072, 0.4083, 0.7267], ["La", 0.8713, 0.85, 0.6865], ["La", 0.5473, 0.5376, 0.917], ["B", 0.3405, 0.4794, 0.697], ["La", 0.738, 0.2696, 0.9358], ["O", 0.1696, 0.3161, 0.5668], ["O", 0.785, 0.8233, 0.7571], ["O", 0.7774, 0.5009, 0.5075], ["O", 0.1958, 0.5206, 0.9541], ["O", 0.5162, 0.7581, 0.7731], ["O", 0.9862, 0.9426, 0.6406], ["La", 0.678, 0.1568, 0.6256], ["La", 0.4184, 0.153, 0.9088], ["O", 0.9639, 0.4317, 0.4813], ["O", 0.7473, 0.0822, 0.7991], ["O", 0.7116, 0.4889, 0.9557], ["O", 0.4824, 0.5509, 0.5681], ["O", 0.9692, 0.7958, 0.5269], ["La", 0.6239, 0.8599, 0.8916], ["La", 0.1841, 0.1994, 0.8083], ["O", 0.3679, 0.5302, 0.6587], ["O", 0.3265, 0.2563, 0.8587], ["O", 0.8787, 0.3747, 0.9877], ["O", 0.7982, 0.3028, 0.4866], ["B", 0.0235, 0.2381, 0.9119], ["B", 0.4072, 0.3726, 0.4976], ["La", 0.6047, 0.9513, 0.7748], ["O", 0.5084, 0.4246, 0.4839], ["O", 0.0283, 0.7221, 0.9497], ["B", 0.5199, 0.6506, 0.7521], ["O", 0.5249, 0.6327, 0.7113], ["O", 0.0139, 0.361, 0.9078], ["O", 0.5545, 0.0374, 0.8658], ["B", 0.1696, 0.2295, 0.5968], ["O", 0.9213, 0.5911, 0.7997], ["O", 0.8973, 0.06, 0.5434], ["B", 0.2229, 0.9017, 0.8567], ["La", 0.715, 0.6085, 0.8122], ["La", 0.396, 0.1636, 0.7091], ["O", 0.2077, 0.9864, 0.8264], ["La", 0.2172, 0.6862, 0.6585], ["B", 0.7025, 0.8463, 0.6004], ["O", 0.5475, 0.7339, 0.9468], ["O", 0.0936, 0.5931, 0.8829], ["O", 0.1062, 0.6123, 0.4558], ["O", 0.7263, 0.5214, 0.6862], ["O", 0.3028, 0.3887, 0.475], ["B", 0.8294, 0.9307, 0.944], ["La", 0.9016, 0.0639, 0.8492], ["O", 0.4123, 0.3115, 0.5337], ["O", 0.2549, 0.2194, 0.6273], ["La", 0.9703, 0.7337, 0.8614], ["O", 0.7378, 0.7706, 0.6314], ["O", 0.3311, 0.8472, 0.8654], ["O", 0.5167, 0.0646, 0.6571], ["O", 0.7229, 0.2729, 0.6888]]}, "definitions": "The barrier for holes is the channel's valence edge less the insulator's, and that for electrons is the insulator's conduction edge less the channel's. By our own rule, the glass's valence edge passes over one filled level for every 20 anions, which in oxides usually puts it 0.2 to 0.7 eV under the highest, and with nitrogen can put it further. Its conduction edge passes over up to as many empty levels that are spread over fewer than ten atoms.", "run_times": ["r²SCAN and HSE06 on the channel's crystal in our DFT code (8 atoms): 46 s on 16 vCPUs (Intel Xeon).", "melt, quench and vibrations of the glass with PET-MAD, 6 runs (100 atoms): 1,218 to 2,133 s each on 4 vCPUs (AMD EPYC, Intel Xeon).", "r²SCAN relaxation of the glass in our DFT code, 6 runs (100 atoms): 133 to 934 s each on 16 vCPUs (AMD EPYC, Intel Xeon).", "levels of the glass in our DFT code, once with HSE06 and twice with dielectric-dependent PBE0, 6 runs (100 atoms): 219 to 405 s each on 16 vCPUs (AMD EPYC, Intel Xeon).", "melt and quench of the insulator on the channel with PET-MAD, 10 runs (225 atoms): 486 to 1,730 s each on 16 vCPUs (AMD EPYC, Intel Xeon).", "r²SCAN relaxation of the stack in our DFT code, 10 runs (225 atoms): 354 to 551 s each on 16 vCPUs (AMD EPYC)."]}